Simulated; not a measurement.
{"formula": "Ta2O5", "space_group": "C2", "property": "electric field gradients and quadrupole couplings", "method": {"name": "r²SCAN", "program": "dft", "known_error": "In our tests on 74 crystals, 83 quadrupole couplings of various elements lay typically 10% from the measured ones, and within 25% four times in five, though small ones can be far off."}, "notes": ["The gradients are for atoms at rest. Vzz is the tensor's principal value of largest size. A coupling is the size of eQVzz/h, for the isotope's tabulated quadrupole moment Q (Stone, IAEA, INDC(NDS)-0833, 2021). A site's number counts its element's sites in the structure's order.", "Spin–orbit coupling is left out, which can move the gradients at and beside Ta. In our tests it moved some heavy elements' by next to nothing, and Bi's in Bi₂Se₃ by over half.", "The remaining notes are on the crystal's structure and ground state.", "The gap in r²SCAN is typically 20 to 30% too narrow, by our tests."], "caution": "Some of these results are doubtful; see the notes after them.", "values": {"sites": {"Ta": {"Vzz_1e21_V_per_m2": -44.5, "asymmetry": 0.92, "isotope": "181Ta", "quadrupole_coupling_size_MHz": 3408, "highest_NQR_line_MHz": 664}, "O1": {"Vzz_1e21_V_per_m2": 2.57, "asymmetry": 0.93, "Vzz_axis": "at 69° to its shortest bond (to Ta)", "isotope": "17O", "quadrupole_coupling_size_MHz": 1.59, "highest_NQR_line_MHz": 0.426}, "O2": {"Vzz_1e21_V_per_m2": -4.32, "asymmetry": 0.75, "Vzz_axis": "at 88° to its shortest bond (to Ta)", "isotope": "17O", "quadrupole_coupling_size_MHz": 2.67, "highest_NQR_line_MHz": 0.736}, "O3": {"Vzz_1e21_V_per_m2": 2.79, "asymmetry": 0.67, "Vzz_axis": "at 36° to its shortest bond (to Ta)", "isotope": "17O", "quadrupole_coupling_size_MHz": 1.73, "highest_NQR_line_MHz": 0.483}}}, "structure": {"cell": {"a": 6.028, "b": 5.129, "c": 5.768, "beta": 118.21}, "sites": [["Ta", "4c", 0.1906, 0, 0.7938], ["O", "2a", 0, 0.7608, 0], ["O", "4c", 0.0751, 0.3295, 0.8522], ["O", "4c", 0.1751, 0.9763, 0.4597]], "relaxed_in": "r²SCAN", "starting_structure": "a calculated one from the Materials Project"}, "ground_state": {"method": "r²SCAN", "program": "dft", "energy_above_hull_meV_per_atom": 413, "magnetic_order": "none"}, "notes_on_the_results": {"notes": ["By Löwdin's projections, O1's p orbital along the axis of Vzz holds 1.62 electrons, and the two across it 1.67 each on average; O2's p orbital along the axis of Vzz holds 1.70 electrons, and the two across it 1.59 each on average; O3's p orbital along the axis of Vzz holds 1.55 electrons, and the two across it 1.65 each on average. These counts move charge from anions to cations, so they compare only between sites with like neighbours, and to about 0.03 electron. In our tests an imbalance of under 0.2 electron followed the gradient poorly.", "Where the asymmetry is near 1, Vzz's sign and axis say little.", "The remaining notes are on the crystal's structure and ground state.", "The crystal lies 413 meV per atom above another structure of this formula, one built by analogy with a form of Nb₂O₅, in space group C2/c."]}, "run_times": {"this_property": ["r²SCAN single point with electric field gradients (7 atoms, 480 k-points): 13 s on 4 vCPUs (AMD EPYC).", "r²SCAN single point (7 atoms, 480 k-points): 12 s on 4 vCPUs (AMD EPYC).", "Together these used 1.7 vCPU-minutes."]}}